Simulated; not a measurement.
{"formula": "Zn2Al3CrO8", "space_group": "R-3m", "property": "electronic permittivity and Born charges", "method": {"name": "HSE06 perturbation theory, with the ions held, on the structure from r²SCAN+U (U = 1 eV on Cr), in its magnetic order and averaged over that order's domains", "program": "dft", "known_error": "In our tests of HSE06 on 15 magnetic insulators, beside four in which it gave no value or didn't finish, the electronic permittivity was typically 6% from the measured one, and no crystal's mean error was much over 10%, except in two compounds of Eu, whose values were 20 and 51% too high."}, "notes": ["The indices and the reflectance, at normal incidence, hold well below the gap and above the vibrations, and the polarisability is by Clausius and Mossotti's relation. A single permittivity is a mean over directions, and the single index and the reflectance follow from the mean electronic permittivity. The principal indices are listed lowest first, and the birefringence is their spread.", "Tensors have x along a and y in the plane of a and b, and a Born tensor is that of the atom at its site's listed position, with a row for each direction of the field. An element's sites are numbered in the structure's order.", "The structure's stability wasn't tested in HSE06.", "The remaining notes are on the crystal's structure and ground state.", "In our tests on oxides, the gap in r²SCAN with a U missed measured ones by 0.5 eV on average, and was about as often too wide as too narrow.", "r²SCAN+U can choose the wrong magnetic order, or give one to a crystal that really has none."], "caution": "Some of these results are doubtful; see the notes after them.", "values": {"electronic_permittivity": 3.45, "refractive_index": 1.86, "principal_refractive_indices": [1.84, 1.84, 1.895], "birefringence": 0.055, "reflectance_below_the_gap": 0.09, "electronic_polarisability_Å3_per_formula_unit": 14.5, "electronic_permittivity_tensor": [[3.39, 0, 0], [0, 3.39, 0], [0, 0, 3.59]], "born_charges_e": [{"site": "Zn", "mean": 2.19, "tensor": [[2.26, 0, 0], [0, 2.26, 0], [0, 0, 2.04]]}, {"site": "Al", "mean": 2.94, "tensor": [[2.41, 0, 0], [0, 3.3, -0.3], [0, -0.37, 3.1]]}, {"site": "Cr", "mean": 2.83, "tensor": [[2.49, 0, 0], [0, 2.49, 0], [0, 0, 3.49]]}, {"site": "O1", "mean": -1.99, "tensor": [[-1.83, 0, 0], [0, -1.83, 0], [0, 0, -2.31]]}, {"site": "O2", "mean": -2.01, "tensor": [[-2.12, 0.22, -0.08], [0.22, -1.86, 0.05], [-0.13, 0.08, -2.04]]}]}, "structure": {"cell": {"a": 5.728, "c": 14.258}, "sites": [["Zn", "6c", 0, 0, 0.3739], ["Al", "9d", 0.5, 0, 0.5], ["Cr", "3a", 0, 0, 0], ["O", "6c", 0, 0, 0.2362], ["O", "18h", 0.1505, 0.8495, 0.0917]], "relaxed_in": "r²SCAN+U (U = 1 eV on Cr)", "starting_structure": "a calculated one, made by putting other elements into a structure from the Materials Project or the Crystallography Open Database and relaxing it with the learned potential PET-OMat"}, "ground_state": {"method": "r²SCAN+U", "program": "dft", "energy_above_hull_meV_per_atom": 2, "magnetic_order": "antiferromagnetic"}, "notes_on_the_results": {"notes": ["Those differ slightly, which adds to the error of any difference between the runs, and can by itself fail a check.", "The field's k-mesh was a little too coarse. So HSE06's response is corrected by half of the change that PBEsol+U shows from that mesh to a converged one, since HSE06's electronic permittivity changed by about that share in our tests. Uncorrected, the mean electronic permittivity is 3.42."]}, "run_times": {"this_property": ["HSE06 single point (28 atoms, 8 k-points, spin-polarised): 14 s on 16 vCPUs (AMD EPYC).", "HSE06 DFPT permittivity and Born charges with their ground state (28 atoms, 8 k-points, spin-polarised): 12 min on 16 vCPUs (AMD EPYC).", "PBEsol+U single point (28 atoms, 36 k-points, spin-polarised): 15 s on 4 vCPUs (AMD EPYC).", "PBEsol+U single point (28 atoms, 150 k-points, spin-polarised): 10 s on 16 vCPUs (AMD EPYC).", "PBEsol+U single point with band energies, 3 runs (28 atoms, 150 k-points, spin-polarised): from 11 s (bands at 29 k-points) to 21 s (bands at 97 k-points) on 16 vCPUs (AMD EPYC), summing to 44 s.", "PBEsol+U DFPT permittivity and Born charges with their ground state (28 atoms, 8 k-points, spin-polarised): 42 s on 16 vCPUs (AMD EPYC).", "PBEsol+U DFPT permittivity and Born charges with their ground state (28 atoms, 36 k-points, further k-points of its own for the field's response, spin-polarised): 29 s on 16 vCPUs (AMD EPYC).", "Together these used 3.9 vCPU-hours."]}}